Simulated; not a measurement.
{"formula": "Y2Ir3Ga9", "space_group": "Cmcm", "property": "Bader charges", "method": {"name": "r²SCAN, with Bader's analysis of the density", "program": "our DFT code", "known_error": "In our tests on over 100 crystals, our DFT code's and VASP's mean charges of an element differed by 0.01 e in the median, and by about 0.3 e at most, in perchlorates, where our DFT code's match a calculation with all the electrons."}, "notes": ["Sites are numbered by element in the order of the structure's list, and are given only where an element's atoms differ by 0.05 e or more.", "A Bader charge is not an oxidation state: in a salt it's usually smaller, and in an alloy it also counts how the atoms share the space.", "Our own script averages the atoms' charges, and gives any maximum of the density on a bond between two like atoms of a non-metal or metalloid to those atoms.", "Electrons between the atoms, as in an electride, count as an atom's unless the density has a maximum there.", "The values leave out spin–orbit coupling."], "structure": {"cell": {"a": 12.991, "b": 7.516, "c": 9.466}, "sites": [["Y", "8g", 0.1646, 0.1668, 0.25], ["Ir", "4a", 0, 0, 0], ["Ir", "8e", 0.3286, 0, 0], ["Ga", "4c", 0, 0.8703, 0.25], ["Ga", "8f", 0, 0.3343, 0.0664], ["Ga", "8g", 0.1032, 0.5595, 0.25], ["Ga", "16h", 0.1665, 0.1675, 0.5784]], "relaxed_in": "r²SCAN", "starting_structure": "a calculated one from the Materials Project"}, "values": {"mean_charges_e": {"Y": 1.65, "Ir": -1.54, "Ga": 0.15}, "charges_of_unlike_sites_e": {"Ga1": 0.08, "Ga2": 0.23, "Ga3": 0.1, "Ga4": 0.15}, "mean_basin_volumes_Å3": {"Y": 15.0, "Ir": 22.6, "Ga": 14.8}}, "ground_state": {"method": "r²SCAN", "program": "our DFT code", "energy_above_hull_meV_per_atom": 0, "magnetic_order": "none"}, "run_times": {"this_property": ["Our DFT code, r²SCAN single point with Bader charges (28 atoms, 192 k-points): 65 s on 16 vCPUs (Intel Xeon)."]}}